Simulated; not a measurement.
{"material": "amorphous Ge₂₆Se₃₈Te₃₆", "nominal_atomic_percent": {"Ge": 26.0, "Se": 38.0, "Te": 36.0}, "how_its_cells_were_made": "A learned potential (a NEP) cooled 6 melts of about 100 atoms (starting temperature 1200 K) at 0.7 K/ps, under 0.3 GPa, and another, PET-MAD, annealed them. VASP, in r²SCAN+rVV10 without spin, then relaxed each glass's atoms and volume at 0 K. The melts were cooled under a load, which was chosen to bring six trial glasses near their measured densities. So fast a quench leaves more disorder than a real glass has, and the composition may really crystallise or unmix.", "cell": "Number 3 of 6. One cell's values scatter about the glass's.", "atoms_in_the_cell": {"Ge": 26, "Se": 38, "Te": 36}, "structure": {"method": "A learned potential's quench, last relaxed in r²SCAN+rVV10 by our DFT code.", "cubic_cell_side_angstrom": 14.925, "positions_angstrom": {"Ge": [[8.18, 8.74, 6.52], [2.11, 3.79, 3.08], [2.94, 11.48, 14.61], [9.96, 3.06, 1.4], [0.27, 13.11, 5.81], [1.76, 4.59, 7.98], [13.68, 5.88, 13.02], [9.23, 10.12, 3.96], [10.12, 14.85, 14.52], [6.44, 14.6, 8.07], [11.17, 8.33, 11.48], [5.35, 13.78, 13.5], [0.53, 0.75, 3.29], [3.5, 6.67, 10.51], [1.62, 12.65, 8.85], [6.98, 5.48, 7.65], [7.49, 1.26, 11.34], [13.92, 13.17, 14.67], [1.29, 10.9, 2.08], [10.12, 0.02, 7.69], [12.92, 12.44, 8.51], [9.97, 11.87, 1.43], [4.5, 4.81, 5.9], [2.3, 11.68, 5.37], [1.98, 14.06, 12.09], [7.81, 0.68, 0.17]], "Se": [[11.79, 2.8, 2.94], [3.0, 3.09, 6.59], [2.38, 9.39, 0.59], [4.93, 11.43, 13.38], [12.4, 14.74, 8.39], [0.13, 2.98, 4.05], [1.08, 12.09, 13.2], [6.42, 9.78, 7.71], [11.22, 13.9, 1.52], [3.25, 4.4, 9.82], [1.05, 14.53, 7.55], [10.01, 10.23, 6.18], [7.0, 13.85, 11.79], [1.27, 9.84, 4.2], [6.17, 14.04, 0.8], [8.99, 6.78, 7.63], [9.8, 14.62, 5.37], [11.01, 2.14, 14.36], [7.73, 8.29, 4.21], [8.18, 1.73, 2.25], [8.85, 8.73, 11.57], [14.63, 12.03, 10.13], [5.03, 6.77, 7.17], [14.02, 11.45, 1.52], [2.76, 12.78, 1.67], [0.48, 4.82, 11.78], [8.11, 11.95, 2.93], [2.67, 0.19, 4.16], [6.19, 1.96, 9.54], [8.56, 13.65, 8.9], [3.45, 0.3, 13.53], [11.08, 11.24, 9.39], [13.58, 11.45, 6.46], [2.62, 10.9, 7.6], [6.7, 3.91, 5.84], [11.13, 10.09, 2.54], [3.35, 13.27, 10.32], [13.83, 14.33, 4.35]], "Te": [[4.63, 4.39, 0.74], [5.34, 6.96, 1.38], [14.31, 3.53, 8.04], [9.08, 5.5, 1.46], [14.82, 0.63, 0.8], [11.49, 6.75, 3.88], [3.09, 6.0, 4.09], [13.85, 7.16, 5.93], [10.01, 1.99, 10.91], [14.78, 0.5, 11.47], [11.43, 5.73, 11.7], [9.82, 2.54, 8.27], [13.8, 6.51, 2.34], [3.99, 1.99, 2.82], [4.7, 11.86, 4.28], [12.28, 8.96, 9.22], [6.0, 7.56, 10.4], [6.86, 2.52, 13.51], [12.84, 5.84, 8.12], [1.68, 7.17, 7.15], [8.01, 8.98, 0.62], [6.75, 4.77, 10.17], [12.19, 9.58, 13.55], [8.99, 7.03, 13.88], [11.13, 4.16, 4.93], [3.04, 6.77, 13.05], [1.83, 4.7, 0.65], [1.39, 7.99, 9.8], [5.62, 7.71, 13.6], [13.38, 4.59, 0.41], [6.48, 12.03, 6.36], [9.24, 11.27, 13.89], [7.3, 0.24, 5.52], [14.61, 8.26, 13.3], [10.78, 13.37, 12.55], [0.54, 2.6, 13.19]]}}, "density": {"method": "The volume that VASP's r²SCAN+rVV10 gave after the learned potential's quench.", "known_error": "It was about 4% under the measured density in 32 chalcogenide glasses and films.", "g_per_cm3": 4.74}, "thermal_conductivity": {"method": "Calculated by the harmonic theory of Allen and Feldman, in r²SCAN+rVV10 without spin, by our plane-wave PAW DFT code. That relaxed the cell's atoms again at its volume, to 0.003 eV/Å, and found its force constants by perturbation theory, at 300 eV and Γ. They were interpolated to 4×4×4 wavevectors. The long-ranged forces of the Born charges are left out in this cell, where the filled and empty levels at that k-point, which may be a defect's, lie within 0.5 eV, and the levels there are smeared by 0.05 eV. A mode's diffusivity sums its couplings to the others by the heat flux, and we gave that sum's delta function a Gaussian's standard deviation of 0.33 meV, which is four spacings of the lower half of the modes. The modes have Bose–Einstein statistics, and the structure is frozen at every temperature. Anharmonicity, the long free paths of sound waves, any electrons' heat and a film's interfaces are left out.", "known_error": "It usually reads low, and it failed its check on changes. For about 35 chalcogenide glasses and films at room temperature, it gave a median of about 0.75 of the measured value, and 0.6 to 1.15 for eight in ten. Most bulk selenides read about 0.7, as did Ge₂Sb₂Te₅, the best-measured film, while one laboratory's films and two Te-rich glasses mostly read high. It followed the changes among bulk Ge–Ga–Se glasses, but among like tellurides it did worse than assuming none. Other temperatures are unchecked, and many such glasses soften or crystallise below 600 K.", "cautions": ["Some of these results are doubtful; see the notes after them."], "at_300_k_w_per_m_k": 0.122, "along_x_y_and_z_at_300_k_w_per_m_k": [0.117, 0.107, 0.141], "by_temperature_w_per_m_k": {"100 K": 0.113, "150 K": 0.118, "200 K": 0.12, "250 K": 0.121, "300 K": 0.122, "400 K": 0.122, "500 K": 0.122, "600 K": 0.123}, "notes_on_the_results": {"cautions": ["In this cell, some interpolated modes away from Γ are imaginary, and are left out."]}}, "run_times": ["r²SCAN+rVV10 relaxation, perturbation theory and Allen–Feldman sums in our DFT code (100 atoms): 2,793 s on 16 vCPUs (AMD EPYC)."]}